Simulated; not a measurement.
{"formula": "Be2SnGeP4", "space_group": "I-4", "property": "surface energy and band edges", "of": {"face": "(0 0 1)", "terminations": ["half a plane of BeSn, with 2 P at 1.39 Å beneath it as cut", "half a plane of BeSn, with 2 P at 1.39 Å beneath it as cut"]}, "method": {"name": "r²SCAN on a slab, with HSE06 for the band edges that are marked so", "program": "dft", "known_error": "In our tests on ten faces, ionisation energies were on average 0.4 eV off in HSE06 and 0.8 in r²SCAN, and up to 1.1 and 1.7 too low (MgO), and seven faces' affinities 0.3 and 0.4 eV off on average, and up to 0.9 and 1.2; the surface energy is untested."}, "notes": ["The band edges are the crystal's own, and leave out the face's states in the gap, which either side may hold.", "The cut leaves half of one plane on each side, and a face that ends in a whole plane can have very different values.", "The cut breaks 7.1 Be–P (2.18 Å) and 7.1 Sn–P (2.49 Å) bonds per nm², for the two new faces together.", "The slab's two sides end in the same planes, but their atoms may lie differently, so its energy and stress are their means, and any pair of numbers has one for each.", "The slab is bare and stoichiometric. A learned potential (PET-OMat) chose its cut and starting positions, from which r²SCAN relaxed it, with its middle held. A reconstruction may have been missed.", "The values leave out spin–orbit coupling.", "The remaining notes are on the crystal's structure and ground state.", "The gap in r²SCAN is typically 20 to 30% too narrow, by our tests."], "caution": "Some of these results are doubtful; see the notes after them.", "structure": {"cell": {"a": 5.298, "c": 10.646}, "sites": [["Be", "2a", 0, 0, 0], ["Be", "2c", 0, 0.5, 0.25], ["Sn", "2b", 0, 0, 0.5], ["Ge", "2d", 0, 0.5, 0.75], ["P", "8g", 0.2121, 0.235, 0.1302]], "relaxed_in": "r²SCAN", "starting_structure": "a calculated one from the Open Quantum Materials Database", "slab": {"atoms": 64, "thickness_A": 21.3, "surface_cell": {"a": 5.3, "b": 10.6, "gamma": 90.0}}}, "values": {"mean_surface_energy_J_per_m2": 1.15, "ionisation_energy_eV": [4.61, 4.86], "electron_affinity_eV": [3.44, 3.69], "ionisation_energy_hse06_eV": [4.79, 5.07], "electron_affinity_hse06_eV": [3.16, 3.45], "empty_surface_states_below_conduction_bottom_eV": 0.33, "mean_tensile_surface_stress_averaged_over_directions_N_per_m": 1.9, "outer_atoms_move_out_from_slab_middle_A": [{"Be": -0.99, "Sn": 0.03}, {"Be": -1.0, "Sn": 0.27}]}, "ground_state": {"method": "r²SCAN", "program": "dft", "energy_above_hull_meV_per_atom": 15, "magnetic_order": "none"}, "notes_on_the_results": {"notes": ["Relaxing forms new P–P bonds of 2.23 Å.", "It moves Sn atoms by up to 1.3 Å, so the values are of a face that has rearranged, and may no longer end as it was cut.", "Another cut of this face gives 1.14 J/m², as the mean of its two sides.", "Another cut of this face, which the learned potential puts about as low or lower, wasn't calculated to the end or failed a check."]}, "run_times": {"this_property": ["The learned potential PET-OMat, first guess at the structure, which DFT may not use (8 atoms): 9 s on 4 vCPUs (Intel Xeon).", "The learned potential PET-OMat, screening and relaxations of candidate slabs, 3 runs (at most 128 atoms): from 60 s (1 face) to 4.5 min (14 faces) on 16 vCPUs, summing to 6.8 min.", "r²SCAN single point, 35 runs: from 11 s (16 atoms, 72 k-points) to 4.8 min (80 atoms, 54 k-points, cell with vacuum) on 16 vCPUs, summing to 39 min.", "r²SCAN single point, 8 runs: from 10 s (8 atoms, 112 k-points) to 2.0 min (48 atoms, 18 k-points, cell with vacuum) on 4 vCPUs, summing to 4.9 min.", "r²SCAN relaxation in a fixed cell (24 atoms, 9 k-points, cell with vacuum, 5 steps): 38 s on 4 vCPUs (Intel Xeon 6975P-C).", "r²SCAN relaxation in a fixed cell, 12 runs (cell with vacuum): from 21 s (24 atoms, 12 k-points, 6 steps) to 3.0 min (80 atoms, 24 k-points, 6 steps) on 16 vCPUs (AMD EPYC), summing to 15 min.", "r²SCAN relaxation in a fixed cell (48 atoms, 8 k-points, cell with vacuum, 10 steps): 6 s on one H100 GPU.", "r²SCAN single point with band energies, 4 runs (cell with vacuum): from 82 s (40 atoms, 25 k-points, bands at 20 k-points) to 3.6 min (64 atoms, 18 k-points, bands at 22 k-points) on 16 vCPUs (AMD EPYC), summing to 9.0 min.", "r²SCAN single point with band energies, 2 runs (8 atoms, bands at 1 k-point): 8 s (5×5×5 k-mesh) and 8 s (4×4×4 k-mesh) on 4 vCPUs (AMD EPYC).", "HSE06 single point with band energies, 2 runs (8 atoms, 5×5×5 k-mesh): 11 s (bands at 1 k-point) and 20 s (bands at 3 k-points) on 16 vCPUs (AMD EPYC).", "HSE06 single point, 6 runs (cell with vacuum): from 3.3 min (24 atoms, 9 k-points) to 34 min (48 atoms, 12 k-points) on 16 vCPUs (AMD EPYC), summing to 82 min.", "Together these used 41 vCPU-hours and 6 s of an H100.", "These runs were for 7 cuts of its faces together."]}}